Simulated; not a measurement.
{"formula": "Y3Ag2Au", "space_group": "P-3m1", "property": "relaxed structure and formation energy", "method": {"name": "r²SCAN", "program": "our DFT code", "known_error": "On alloys and other crystals with few anions or none in our tests, it missed measured formation enthalpies by 0.05 eV per atom and volumes by 1.5% on average. Its competing phases and elements may have used any of our builds. Put on one zero, their energies agreed within 0.13 meV per atom in nine of ten, but about one magnetic run in fifty ended in another state."}, "notes": ["A learned potential took the relaxation's first steps, and DFT finished it. No distortion of lower symmetry was looked for, except any that an order of spins or orbitals brings, so the crystal may be unstable against one.", "The values with spin–orbit coupling rest on a further run, with no atom moved. All the others leave it out. In our tests on six compounds, our DFT code and VASP differed by 0.01 eV per atom on average in the coupling's effect on the formation energy.", "The hull is built from a list of measured and predicted phases of these elements, in the same method. Most of those were relaxed by a learned potential and then loosely by DFT, which in a few left the potential's cell as it was.", "In our tests the cohesive energies of 22 transition metals missed by 0.4 eV per atom on average, and a compound carries its elements' errors in proportion.", "The states at the Fermi level are averaged over about 0.1 eV.", "A label such as Y1 counts that element's sites, in the structure's order.", "The formation energy is relative to hcp Y (ferromagnetic in r²SCAN, unlike the real metal; the moments lower that metal by about 40 meV per Y atom), fcc Ag and fcc Au.", "Our list of phases has no other structure of this formula, so none was compared."], "structure": {"cell": {"a": 5.1, "c": 6.257}, "sites": [["Y", "1a", 0, 0, 0], ["Y", "2d", "1/3", "2/3", 0.3421], ["Ag", "2d", "1/3", "2/3", 0.8491], ["Au", "1b", 0, 0, 0.5]], "relaxed_in": "r²SCAN", "before_relaxation": {"source": "a calculated one from the Alexandria database", "space_group": "P-3m1", "cell": {"a": 5.129, "c": 6.308}, "sites": [["Y", "1a", 0, 0, 0], ["Y", "2d", "1/3", "2/3", 0.3406], ["Ag", "2d", "1/3", "2/3", 0.8474], ["Au", "1b", 0, 0, 0.5]]}}, "values": {"formation_energy_eV_per_atom": -0.531, "energy_above_hull_meV_per_atom": 4, "cohesive_energy_eV_per_atom": 4.12, "band_gap_eV": 0.0, "states_at_fermi_level_per_eV_per_atom": 0.59, "unenhanced_sommerfeld_coefficient_mJ_per_K2_per_mol_of_atoms": 1.39, "density_g_per_cm3": 8.01, "volume_Å3_per_atom": 23.49, "magnetic_order": "none", "formation_energy_with_spin_orbit_eV_per_atom": -0.545, "band_gap_with_spin_orbit_eV": 0.0, "states_at_fermi_level_with_spin_orbit_per_eV_per_atom": 0.59, "dimensions_of_bonding": 3, "is_polar": false, "nearest_neighbours_Å": {"Y–Ag": 3.08, "Y–Au": 3.11}, "neighbours": {"Y1": "6 Ag at 3.09 Å, 2 Au at 3.13 Å and 6 Y at 3.64 Å", "Y2": "5 Ag (1 at 3.08, 1 at 3.17 and 3 at 3.18 Å), 3 Au at 3.11 Å and 6 Y (3 at 3.55 and 3 at 3.64 Å)", "Ag": "8 Y at 3.08 to 3.18 Å, 3 Ag at 3.50 Å and 3 Au at 3.67 Å", "Au": "8 Y (6 at 3.11 and 2 at 3.13 Å) and 6 Ag at 3.67 Å"}, "lowest_mixture_of_other_formulas": [{"formula": "YAg", "space_group": "Pm-3m", "share_of_atoms": 0.667, "formation_energy_eV_per_atom": -0.323, "structure_is_from": "the Materials Project"}, {"formula": "YAu", "space_group": "Cmcm", "share_of_atoms": 0.333, "formation_energy_eV_per_atom": -0.957, "structure_is_from": "the Materials Project"}], "energy_above_that_mixture_meV_per_atom": 4}, "notes_on_the_results": {"notes": ["The relaxed crystal is itself among the listed phases, one from Alexandria.", "No lower state came from starting with parallel spins."]}, "run_times": {"relaxation_and_ground_state": ["The learned potential PET-MAD, first guess at the structure, which DFT may not use (6 atoms): 16 s on 4 vCPUs (AMD EPYC).", "Our DFT code, r²SCAN single point, 5 runs (6 atoms): from 6 s (288 k-points, light settings) to 12 s (800 k-points) on 4 vCPUs (AMD EPYC), summing to 50 s.", "Our DFT code, r²SCAN relaxation (6 atoms, 288 k-points, 4 steps): 13 s on 4 vCPUs (AMD EPYC).", "Our DFT code, r²SCAN single point with band energies (6 atoms, 448 k-points, bands at 195 k-points): 13 s on 4 vCPUs (AMD EPYC).", "Our DFT code, r²SCAN single point with density of states (6 atoms, 144 k-points, 1,152-point k-mesh for the density of states): 10 s on 4 vCPUs (AMD EPYC).", "Our DFT code, r²SCAN+SOC single point with density of states (6 atoms, 144 k-points, 1,152-point k-mesh for the density of states): 16 s on 16 vCPUs (AMD EPYC).", "Together these used 11 vCPU-minutes."]}}